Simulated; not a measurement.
{"step": "CH3CH(CH3)OH* → CH3CH(CH3)O* + H*", "covered_by": "hfac*, 2 in the cell, or 1.3 a nm²", "abbreviations": {"hfac": "hexafluoroacetylacetonate, C5HO2F6"}, "face": "Ru(0001)", "about": "Part of a network of reactions for the thermal atomic layer deposition of Ru on itself. The slab was cut from the crystal at rev-vdW-DF2's lattice (a = 2.711, c = 4.276 Å), and is 6.4 Å thick, with its lowest 50% of atoms held. In rev-vdW-DF2's tests of this slab with Cl, CO and an adatom, a finer k-mesh than the energies' moved an energy of adsorption by up to 0.01 eV (0.5%), a wider cell (where the site was the same) by 0.01 eV (0.6%), and more held layers by 0.07 eV (3.3%), where the percentages are of those energies' mean size.", "method": "Plane-wave PAW DFT in our DFT code. rev-vdW-DF2 made the structures and vibrations, from starts that learned potentials proposed, and r²SCAN+rVV10, optB88-vdW and RPBE are single points on those structures. optB88-vdW is close kin to rev-vdW-DF2, so their agreement shows little. RPBE has no dispersion, so it binds large fragments too weakly, to the slab and to each other. A star marks what is adsorbed. Energies are electronic, with no zero-point energy unless they say so. PET-MAD ran with D3 dispersion. The slab is Ru100, with its lowest 50 atoms held, in a cell of 1.59 nm² by 25 Å, with a dipole correction. Its k-mesh is 2×2 shifted for structures and 3×3 shifted for energies, which are extrapolated from a Gaussian smearing of 0.2 eV. Each energy had a search for lower electronic states. rev-vdW-DF2's also tested for a magnet, and the other methods have spin only where it found one. In a bond or a structure the slab's atoms are marked (s) and the layer's (l), and z is from the slab's highest atom under the layer alone. Atoms count as bonded within 1.22 times the sum of their covalent radii plus 0.1 Å, and hollows of different stacking aren't told apart. Wavenumbers are with the slab held still, so by the reduced mass the stretch of a bond to one of its atoms is too low, by up to about half where that atom is much the lighter. The layer is held still too, so the stretch of a heavy atom's bond to one of its light atoms can be several times too low. The layer's copies are spectators, and whatever the equation names is added to them. Every structure has that same count, which stay whole on the slab but are arranged anew, and its energy is taken against the layer alone, as its own search arranged it, which needn't be the lowest way. What is added can squeeze the spectators into the rest of a small cell, which can cost more than on a wide face at this coverage. Only a metal atom that is added, bare or in a complex, may bond to spectators, and not if one of its ligands is their like. Any other bond to one counts as another species, and so as another step. Whether such a layer would form, or last at a process's temperature, isn't tested here. Each reactant and product is at its lowest found, in a cell of its own with the whole layer.", "the_layer_alone_in_rev-vdW-DF2": {"copies_by_their_bonds": {"C to 1 Ru (×2); C to 2 Ru; O to 2 Ru (×2)": 2}}, "search": "The learned potential PET-MAD began 18 scans and 40 guesses with the bonds half made, tried tops in 80 further arrangements of the spectators, and refined the lowest. DFT tried 3 of its lowest paths, and a lower one may exist. Moves between sites, of the spectators too, are taken to be faster than the step.", "known_errors": ["Against 15 barriers of small molecules on Ru, Rh, Ir and NiAl, derived from measurements (three are those of functionals that match molecular beams, one of them RPBE), the mean absolute error was 0.41 eV (46% of the mean size) in rev-vdW-DF2, 0.50 (55%) in r²SCAN+rVV10, 0.35 (39%) in optB88-vdW and 0.16 (18%) in RPBE. On average rev-vdW-DF2 put the 7 from the gas 0.56 eV (77%) too low, the 5 splittings on the surface 0.29 eV (31%) too low and the 3 recombinations 0.28 eV (22%) too high. In rev-vdW-DF2, 29 differences between them of over 0.2 eV (0.87 on average) were 58% off, and 86% had the right sign. So rev-vdW-DF2 missed our pass mark (0.2 eV and 25%, with differences under 50% off and 85% right in sign). RPBE met it. Trends between faces are barely tested. No measured case had a halogen, a precursor or a large ligand, or was on Mo or a silicide.", "That check is of clean faces. Among spectators only two values were checked, water's binding among O on Ru and CO's barrier to burning among O on Rh (with 0.44 of a layer, against the measured 0.5), and the mean absolute error was 0.18 eV (20% of the mean size) in rev-vdW-DF2, 0.33 (37%) in r²SCAN+rVV10, 0.18 (21%) in optB88-vdW and 0.27 (30%) in RPBE. These are too few for a pass.", "A lower arrangement may exist. A fragment that is no step's reactant has seldom had such a start.", "Of 161 random states and tops on covered faces, a search twice as long from another seed found one lower by over 0.1 eV for 29 (18%), by 1.12 eV at most, and only a higher one for 25. It found one for 1 of the 2 that had none.", "In 14 random cases with no spin in the narrower cells, VASP's r²SCAN+rVV10 gave the saddles' heights over their two ends within 0.008 eV of this program's on average (1.0% of their mean size), and 0.04 eV at worst."], "outcome": "The top is a saddle that was converged on DFT's forces, with a negative curvature along its mode. DFT relaxations from its two sides gave the structures before and after it. Those could stop at 0.05 eV/Å, so either may be a shelf and no true minimum.", "top_above_the_reactants_eV": {"covered": {"rev-vdW-DF2": 1.05, "r²SCAN+rVV10": 1.08, "optB88-vdW": 1.15, "RPBE": 1.19, "range": "0.14 eV, 13% of their mean size (0.10 eV without RPBE)"}, "clean": {"rev-vdW-DF2": 0.7, "r²SCAN+rVV10": 0.75, "optB88-vdW": 0.75, "RPBE": 0.87}}, "top_above_the_free_molecule_eV": {"covered": {"rev-vdW-DF2": -0.35, "r²SCAN+rVV10": -0.48, "optB88-vdW": -0.42, "RPBE": 0.91, "range": "1.39 eV, 257% of their mean size (0.13 eV without RPBE)", "signs": "differ, but only by RPBE's"}, "clean": {"rev-vdW-DF2": -0.22, "r²SCAN+rVV10": -0.36, "optB88-vdW": -0.22, "RPBE": 0.84}}, "rise_of_the_top_from_the_clean_face_eV": {"rev-vdW-DF2": -0.14, "r²SCAN+rVV10": -0.12, "optB88-vdW": -0.2, "RPBE": 0.07, "range": "0.27 eV, 204% of their mean size (0.08 eV without RPBE)", "signs": "differ, but only by RPBE's"}, "rates": {"about": "By transition-state theory, at kT/h over the highest in free energy of the top and the two sides, with no tunnelling, diffusion or count of equivalent paths. Where two fragments meet, a constant is per site, and is to be multiplied by both coverages. The adsorbate's atoms vibrate harmonically on a rigid slab, with imaginary modes and those under 50 cm⁻¹ raised to that, which understates the entropy of what is loosely bound. They leave out the layer's own vibrations and the entropy of its arrangements. The products apart have no energy here, so no rise to them is counted.", "°C": [200, 300, 400], "forward": {"rev-vdW-DF2_zero_point_change_to_the_top_eV": -0.28, "rev-vdW-DF2_prefactor_over_the_top_at_300_°C_per_s": "6.6e+12", "log10_rate_constant_per_s": {"rev-vdW-DF2": [4.5, 6.1, 7.2], "r²SCAN+rVV10": [4.3, 5.8, 7.0], "optB88-vdW": [3.5, 5.2, 6.4], "RPBE": [3.1, 4.9, 6.1], "range": [1.4, 1.2, 1.1], "range_without_RPBE": [1.0, 0.9, 0.8]}}, "from_the_gas": {"about": "Of an ideal gas that is trapped at every collision, and then either leaves or takes this step, on 15 sites a nm². It assumes a free way to where the path begins, which may be a ready hole in the layer, so the real chance may be orders of magnitude lower.", "collisions_per_site_and_s_at_10_Pa": [10000.0, 9500.0, 8700.0], "log10_chance_per_collision_if_the_way_in_is_free": {"rev-vdW-DF2": [0.0, -0.1, -0.4], "r²SCAN+rVV10": [0.0, 0.0, -0.1], "optB88-vdW": [0.0, 0.0, -0.1], "RPBE": [-12.0, -10.6, -9.6], "range": [12.0, 10.6, 9.5], "range_without_RPBE": [0.0, 0.1, 0.3]}}}, "in_rev-vdW-DF2": {"apart": {"CH3CH(CH3)OH*": "O to 1 Ru", "H*": "H to 3 Ru"}, "along_the_path": {"before": {"eV_against_the_top_on_the_structures_mesh": -0.75, "parting_O11–H12_Å": 0.98, "bonded": "O to 1 Ru"}, "top": {"eV_against_the_top_on_the_structures_mesh": 0.0, "parting_O11–H12_Å": 1.43, "bonded": "H to 1 Ru; O to 1 Ru; H to 2 Ru"}, "after": {"eV_against_the_top_on_the_structures_mesh": -0.85, "parting_O11–H12_Å": 3.32, "bonded": "H to 1 Ru; O to 1 Ru; H to 3 Ru"}}, "at_the_top": {"bonds_to_the_slab_Å": {"H6–Ru(s)": [2.01], "O11–Ru(s)": [2.12], "H12–Ru(s)": [1.95, 2.01]}, "own_bonds_Å": {"C1–C5": 1.52, "C5–H6": 1.16, "C5–C7": 1.51, "C5–O11": 1.41}, "bader_charge_e": -0.22, "bader_charges_e": {"C1": 0.03, "C5": 0.52, "C7": 0.03, "O11": -0.95}, "work_function_eV": {"the_layer_alone": 5.59, "with_it": 5.34}, "wavenumbers_cm-1": "1169i 67 75 143 150 186 210 228 283 394 433 534 592 799 866 899 912 923 1054 1088 1122 1203 1266 1333 1341 1354 1396 1426 1432 2242 2709 2946 2976 3016 3024 3047", "to_the_nearest_spectators_Å": ["H9–O(l) 2.52", "H10–O(l) 2.54"], "structure_Å": "C1 0.00 0.00 3.78; H2 -0.92 -0.51 3.46; H3 -0.26 0.97 4.22; H4 0.49 -0.62 4.55; C5 0.93 0.19 2.60; H6 0.33 0.85 1.85; C7 2.21 0.94 2.93; H8 2.84 0.35 3.60; H9 2.00 1.93 3.35; H10 2.84 1.11 2.01; O11 1.23 -1.06 2.01; H12 0.12 -1.57 1.26; Ru(s) 0.14 1.23 -0.11; Ru(s) 1.53 -1.10 -0.09; Ru(s) -1.20 -1.13 -0.09; O(l) 1.25 3.84 1.89; O(l) 5.05 -0.08 1.65"}}, "notes": ["Some of the clean face's values are from a cell of another width."], "doubts": ["The barrier to getting through the layer from the gas has no estimate here, and may be what limits this step."], "run_times": ["a search for a fragment's layers with the learned potential PET-MAD (212 atoms): 6,185 s on 16 vCPUs (AMD EPYC).", "anneals by molecular dynamics, and relaxations with a learned potential, and not DFT (128 atoms): 89 s on one shared H100.", "relaxations with a learned potential, and not DFT (128 atoms): 2 s on one shared H100.", "rev-vdW-DF2 relaxation of a slab in our DFT code, 4 runs (128 atoms): 179 to 399 s each on 16 vCPUs (AMD EPYC, Intel Xeon).", "a run of our DFT code that needed more memory (128 atoms): 363 s on 16 vCPUs (AMD EPYC).", "rev-vdW-DF2 single point on a slab in our DFT code, with a search for lower electronic states (128 atoms): 447 s on 32 vCPUs (AMD EPYC).", "a search for a fragment's poses with the learned potential PET-MAD (112 atoms): 652 s on 16 vCPUs (Intel Xeon).", "a search for a step's saddles with the learned potential PET-MAD, 2 runs (112 to 140 atoms): 741 to 3,863 s each on 16 vCPUs (AMD EPYC, Intel Xeon).", "a search for a fragment's poses among spectators with the learned potential PET-MAD (140 atoms): 617 s on 16 vCPUs (AMD EPYC).", "rev-vdW-DF2 search for a saddle and its ends in our DFT code, with the learned potential PET-MAD choosing the steps (140 atoms): 1,489 s on 16 vCPUs (AMD EPYC).", "rev-vdW-DF2 single point on a slab in our DFT code, with a search for lower electronic states, 3 runs (128 to 140 atoms): 69 to 1,467 s each on 16 vCPUs (AMD EPYC, Intel Xeon).", "r²SCAN+rVV10 single point on a slab in our DFT code, with a search for lower electronic states, 2 runs (128 to 140 atoms): 464 to 574 s each on 16 vCPUs (AMD EPYC, Intel Xeon).", "optB88-vdW single point on a slab in our DFT code, with a search for lower electronic states, 2 runs (128 to 140 atoms): 141 to 147 s each on 16 vCPUs (AMD EPYC).", "RPBE single point on a slab in our DFT code, with a search for lower electronic states, 2 runs (128 to 140 atoms): 119 to 194 s each on 16 vCPUs (AMD EPYC, Intel Xeon).", "rev-vdW-DF2 force constants of an adsorbate by finite differences in our DFT code, 2 runs (140 atoms): 1,672 to 2,500 s each on 16 vCPUs (AMD EPYC, Intel Xeon)."]}